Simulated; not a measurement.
{"formula": "La6CoIn2Ga", "space_group": "R-3", "property": "magnetic ordering temperature, exchange couplings and magnons", "method": {"name": "r²SCAN linear response, with a classical Monte Carlo", "program": "The DFT code and UppASD 6.0.2"}, "notes": ["The spins are turned slightly, with all the electrons free to relax, and the energy is mapped on E = −Σ J e·e over pairs of unit vectors, so a positive J favours parallel spins.", "The model leaves out anisotropy, which can hold a collinear order against a small gain.", "The Curie–Weiss temperature is much rougher than an ordering temperature, and can have the wrong sign where couplings compete.", "A coupling's neighbours are the number of such pairs that an atom of its first site has, on average.", "The remaining notes are on the crystal's structure and ground state.", "r²SCAN puts the magnetic metals Cr, Fe and Co too low in energy beside many of their compounds, so one that has been made can seem unstable, most of all where that element is among its competing phases.", "r²SCAN can give a metal moments that are too large, or that the real one lacks, and can choose the wrong order."], "caution": "Some of these results are doubtful; see the notes after them.", "values": {"neel_temperature_K": null, "mean_field_temperature_K": null, "curie_weiss_temperature_K": -131, "model_keeps_the_order": false, "magnon_bandwidth_meV": null, "mean_spins_with_what_they_induce_μB": {"Co": 1.37}, "chief_couplings": [{"pair": "Co–Co", "distance_Å": 6.65, "neighbours": 6, "spins": "67% opposed", "J_meV": -5.99}, {"pair": "Co–Co", "distance_Å": 9.1, "neighbours": 6, "spins": "67% opposed", "J_meV": 1.57}, {"pair": "Co–Co", "distance_Å": 9.71, "neighbours": 6, "spins": "67% opposed", "J_meV": -1.81}, {"pair": "Co–Co", "distance_Å": 12.25, "neighbours": 2, "spins": "parallel", "J_meV": 2.57}, {"pair": "Co–Co", "distance_Å": 14.48, "neighbours": 12, "spins": "67% opposed", "J_meV": {"from": -0.36, "to": -0.22}}, {"pair": "Co–Co", "distance_Å": 15.26, "neighbours": 12, "spins": "67% opposed", "J_meV": {"from": 0.55, "to": 0.82}}, {"pair": "Co–Co", "distance_Å": 16.12, "neighbours": 12, "spins": "67% opposed", "J_meV": {"from": -0.61, "to": -0.08}}]}, "structure": {"cell": {"a": 9.096, "c": 12.25}, "sites": [["La", "18f", 0.0031, 0.3649, 0.7377], ["Co", "3a", 0, 0, 0], ["In", "6c", 0, 0, 0.2248], ["Ga", "3b", 0, 0, 0.5]], "relaxed_in": "r²SCAN", "starting_structure": "a calculated one from the Alexandria database"}, "ground_state": {"method": "r²SCAN", "program": "dft", "energy_above_hull_meV_per_atom": 85, "magnetic_order": "antiferromagnetic"}, "repeats": [{"of": "the spins' linear response", "report": ["It gave no result. No other code that we have gives this response for a metal."]}], "notes_on_the_results": {"notes": ["In this calculation it is a metal. The moment on La (0.12 μB) counts as induced, and not as a spin. Induced moments are by Hirshfeld's partitioning.", "All of one atom's couplings add up to: Co +17.5 meV. In such a sum each counts as positive where it favours this order. The model fades them out between 12 and 24 Å, and each sum is of the faded ones, though the chief couplings are given whole. Pairs that the crystal's symmetry relates have different couplings in this order, which no Heisenberg model on a rigid lattice would give. One cause may be that the order strains the cell, so that the pairs' lengths differ from those listed by up to 0.03 Å. The couplings are therefore averaged, and then add up to: Co +15.5 meV. In the model, parallel spins lie 25 meV per spin above this order, with the structure held.", "Cooled in UppASD, the model ends in a spiral or canted state, 18 meV per spin below this order. That gain is 69.7% of the cooled state's energy. In that state the Co–Co pairs at 6.65 Å that are parallel in this order have a mean cosine of −0.60, and the Co–Co pairs at 9.10 Å that are opposed in this order have a mean cosine of +1.00. That is for the averaged couplings. With those that were calculated, a small turn lowers this order's energy markedly, so a canted state or another order may lie lower.", "In a classical Monte Carlo (UppASD) the cooled state orders at 158 K, against 195 K in mean field. Since that state isn't the collinear order that was calculated, neither of its temperatures is given as a value. Couplings from small turns may not hold so far from the calculated order, so they suggest only that turning some spins would lower it.", "The response is on a k-mesh of 144 points, with a smearing of 0.1 eV.", "A metal's distant couplings converge slowly. In our test on 142 metals of up to 16 atoms, by the force theorem, a k-mesh 1.5 times as fine, with the couplings faded out by 36 Å, changed the mean-field temperature by a median 1%. It changed those stiffnesses and magnon speeds that we would give as values by a median 3%, and one in ten by over 14%, and it reversed the order's stability against small turns in 9 of the metals.", "The remaining notes are on the crystal's structure and ground state.", "In its magnetic order, a distortion strains the crystal by up to 0.2%, which is averaged out in the structure that is given."]}, "run_times": {"this_property": ["r²SCAN single point (20 atoms, 24 k-points, spin-polarised, light settings): 15 s on 16 vCPUs (AMD EPYC).", "r²SCAN single point with exchange couplings (20 atoms, 144 k-points, spin-polarised): 20 min on 60 vCPUs (Intel Xeon).", "UppASD, classical Heisenberg Monte Carlo temperature scan with the model's ground state (2 spins and 188 couplings per cell, supercells of some thousands of spins): 3.5 min on 2 vCPUs (AMD EPYC).", "Together these used 20 vCPU-hours."]}}